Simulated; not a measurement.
{"formula": "Rb2MnSnBr6", "space_group": "Fm-3m", "property": "Bader charges", "method": {"name": "r²SCAN+U+rVV10 (U = 1.7 eV on Mn), with Bader's analysis of the density", "program": "our DFT code", "known_error": "In our tests on over 100 crystals, our DFT code's and VASP's mean charges of an element differed by 0.01 e in the median, and by about 0.3 e at most, in perchlorates, where our DFT code's match a calculation with all the electrons."}, "notes": ["A Bader charge is not an oxidation state: in a salt it's usually smaller, and in an alloy it also counts how the atoms share the space.", "Our own script averages the atoms' charges, and gives any maximum of the density on a bond between two like atoms of a non-metal or metalloid to those atoms.", "The values leave out spin–orbit coupling.", "The remaining notes are on the crystal's structure and ground state.", "In our tests on five chlorides and bromides, the gap in r²SCAN with a U was up to 1.5 eV too narrow.", "r²SCAN+U+rVV10 can choose the wrong magnetic order, or give one to a crystal that really has none."], "structure": {"cell": {"a": 11.086}, "sites": [["Rb", "8c", 0.25, 0.25, 0.25], ["Mn", "4a", 0, 0, 0], ["Sn", "4b", 0.5, 0.5, 0.5], ["Br", "24e", 0.2395, 0, 0]], "relaxed_in": "r²SCAN+U+rVV10 (U = 1.7 eV on Mn)", "starting_structure": "a calculated one from the Open Quantum Materials Database"}, "values": {"mean_charges_e": {"Rb": 0.89, "Mn": 1.34, "Sn": 1.22, "Br": -0.72}, "mean_basin_volumes_Å3": {"Rb": 32.6, "Mn": 11.9, "Sn": 21.5, "Br": 40.3}}, "ground_state": {"method": "r²SCAN+U+rVV10", "program": "our DFT code", "energy_above_hull_meV_per_atom": 49, "magnetic_order": "antiferromagnetic"}, "run_times": {"this_property": ["Our DFT code, r²SCAN+U+rVV10 single point with Bader charges (20 atoms, 64 k-points, spin-polarised): 36 s on 16 vCPUs (Intel Xeon)."]}}